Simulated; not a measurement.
{"formula": "Au4In3", "space_group": "I4/mmm", "property": "Bader charges", "method": {"name": "r²SCAN, with Bader's analysis of the density", "program": "our DFT code", "known_error": "In our tests on over 100 crystals, our DFT code's and VASP's mean charges of an element differed by 0.01 e in the median, and by about 0.3 e at most, in perchlorates, where our DFT code's match a calculation with all the electrons."}, "notes": ["Sites are numbered by element in the order of the structure's list, and are given only where an element's atoms differ by 0.05 e or more.", "A Bader charge is not an oxidation state: in a salt it's usually smaller, and in an alloy it also counts how the atoms share the space.", "Our own script averages the atoms' charges, and gives any maximum of the density on a bond between two like atoms of a non-metal or metalloid to those atoms.", "Electrons between the atoms, as in an electride, count as an atom's unless the density has a maximum there.", "The values leave out spin–orbit coupling."], "structure": {"cell": {"a": 3.812, "c": 19.573}, "sites": [["Au", "4e", 0, 0, 0.1485], ["Au", "4e", 0, 0, 0.431], ["In", "2a", 0, 0, 0], ["In", "4e", 0, 0, 0.2942]], "relaxed_in": "r²SCAN", "starting_structure": "a calculated one from the Alexandria database"}, "values": {"mean_charges_e": {"Au": -0.54, "In": 0.71}, "charges_of_unlike_sites_e": {"Au1": -0.61, "Au2": -0.46, "In1": 0.85, "In2": 0.65}, "mean_basin_volumes_Å3": {"Au": 22.3, "In": 17.7}}, "ground_state": {"method": "r²SCAN", "program": "our DFT code", "energy_above_hull_meV_per_atom": 65, "magnetic_order": "none"}, "run_times": {"this_property": ["Our DFT code, r²SCAN single point with Bader charges (7 atoms, 675 k-points): 15 s on 4 vCPUs (AMD EPYC)."]}}